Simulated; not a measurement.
{"formula": "C13HF9N2", "space_group": "P-1", "property": "refractive index and optical absorption", "method": {"name": "r²SCAN+rVV10 by independent particles, moved to HSE06's gap, without excitons, local fields, phonons or spin–orbit coupling", "program": "dft", "known_error": "In our tests on three crystals of molecules or rare-gas atoms the refractive index was 6 to 9% too high, partly because their relaxed cells are denser than the measured ones."}, "notes": ["Local fields, which are strong in a molecule or a molecular ion, would lower the index most along its bonds, and can halve the birefringence.", "The onsets rest on HSE06's gap, which is too narrow in such crystals, and leave out excitons, which lower a real edge and so take back much of that error, or reverse it. In our two tests, that gap lay 0.3 and 0.4 eV above the measured edge of absorption.", "Coordinates of k are in the reciprocal axes of the conventional cell.", "The remaining notes are on the crystal's structure and ground state.", "In a crystal of molecules, the gap in r²SCAN+rVV10 was typically 35 to 45% narrower than by G₀W₀ in our tests."], "structure": {"cell": {"a": 3.602, "b": 12.265, "c": 13.661, "alpha": 68.08, "beta": 82.4, "gamma": 89.61}, "sites": [["C", "2i", 0.0125, 0.1197, 0.206], ["C", "2i", 0.0243, 0.8893, 0.2639], ["C", "2i", 0.0227, 0.137, 0.3012], ["C", "2i", 0.0304, 0.3567, 0.6566], ["C", "2i", 0.0724, 0.7581, 0.6876], ["C", "2i", 0.0865, 0.7836, 0.8792], ["C", "2i", 0.1108, 0.0092, 0.1938], ["C", "2i", 0.1622, 0.7011, 0.2432], ["C", "2i", 0.1816, 0.6656, 0.7729], ["C", "2i", 0.1761, 0.1724, 0.635], ["C", "2i", 0.186, 0.6786, 0.8694], ["C", "2i", 0.1864, 0.8236, 0.2044], ["C", "2i", 0.2009, 0.2936, 0.5965], ["H", "2i", 0.4824, 0.8905, 0.0433], ["N", "2i", 0.3037, 0.0131, 0.1026], ["N", "2i", 0.351, 0.9021, 0.1096], ["F", "2i", 0.0486, 0.7449, 0.5966], ["F", "2i", 0.0641, 0.4732, 0.615], ["F", "2i", 0.0975, 0.7897, 0.9745], ["F", "2i", 0.1429, 0.0534, 0.3835], ["F", "2i", 0.2816, 0.5659, 0.7626], ["F", "2i", 0.2933, 0.5913, 0.9514], ["F", "2i", 0.3232, 0.6424, 0.1853], ["F", "2i", 0.3547, 0.1174, 0.5765], ["F", "2i", 0.3984, 0.3544, 0.5024]], "relaxed_in": "r²SCAN+rVV10", "starting_structure": "a measured one from the Crystallography Open Database"}, "values": {"refractive_index_at_long_wavelengths": 1.78, "electronic_permittivity": 3.18, "refractive_index_at_589_nm": 1.85, "refractive_index_at_589_nm_by_polarisation": {"at 15° from a": 1.52, "at 30° from c": 1.93, "at 11° from b": 2.05}, "birefringence_at_long_wavelengths": 0.452, "birefringence_at_589_nm": 0.527, "abbe_number": 15, "onset_of_direct_absorption_at_1_per_μm_eV": 4.0, "onset_above_band_gap_eV": 0.01, "onset_of_direct_absorption_at_10_per_μm_eV": 4.0, "direct_absorption_at_589_nm_per_μm": 0, "efficiency_of_an_ideal_solar_cell_0.5_μm_thick_by_direct_absorption_percent": 0.0}, "ground_state": {"method": "r²SCAN+rVV10", "program": "dft", "energy_above_hull_meV_per_atom": 326, "magnetic_order": "none"}, "notes_on_the_results": {"notes": ["Every transition is moved up by 0.78 eV, which makes the least direct gap 4.00 eV, as in HSE06. That is also its band gap, to within 0.02 eV.", "The transition across r²SCAN+rVV10's least direct gap, at the zone-boundary point k = (0.5, 0, 0), is weak: its Kane energy 2|p|²/m is 0.93 eV, as a mean over polarisations. That is summed over the 2 transitions within about 0.03 eV of the lowest. The first transition at that point whose mean Kane energy is 1 eV or more lies 0.86 eV higher. But absorption is strong just above that gap, so the transition across the least direct gap doesn't describe the edge.", "Some polarisation reaches 1 per μm at 4.00 eV, and at 4.13 eV all of them do, a spread of 0.12 eV. The first polarisation lies at 29° from b and the last at 39° from c, 79° apart.", "Up to 11 eV, the mean ε₂, smoothed by 0.1 eV, has 6 peaks, of which the lowest in energy and the most prominent are 4.9 at 4.1 eV, 4.2 at 4.9 eV, 6.5 at 5.9 eV and 0.73 at 8.8 eV.", "The remaining notes are on the crystal's structure and ground state.", "Its volume ends 7% smaller than in the measured structure from which it began. The calculation leaves out thermal and zero-point expansion."]}, "run_times": {"this_property": ["HSE06 single point with band energies (50 atoms, 16 k-points, bands at 6 k-points): 48 s on 32 vCPUs (Intel Xeon).", "r²SCAN+rVV10 single point with independent-particle optics (50 atoms, 32 k-points, 255 bands, k·p interpolation between the k-points): 38 s on 16 vCPUs (AMD EPYC).", "r²SCAN+rVV10 single point with independent-particle optics (50 atoms, 32 k-points, 1 k-point for the optics, 73 empty bands): 42 s on 16 vCPUs (Intel Xeon).", "Together these used 47 vCPU-minutes."]}}